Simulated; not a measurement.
{"formula": "Sc3Co2Al", "space_group": "P4/mmm", "property": "magnetic moments under pressure", "method": {"name": "r²SCAN, from cells of slightly less and more volume with the shape and atoms relaxed, at 0 K", "program": "dft", "known_error": "In our tests of r²SCAN on three strongly magnetic metals, the net moment's fall with pressure was within 12% of the measured one in two of them, but three times too small in YFe₂, and in 29 crystals whose d ln m/d ln V was 1 or more, another meta-GGA found no magnetic order in half, and typically differed by a factor of two in the rest."}, "notes": ["The remaining notes are on the crystal's structure and ground state.", "r²SCAN can give a metal moments that are too large, or that the real one lacks, and can choose the wrong order."], "structure": {"cell": {"a": 3.215, "c": 9.835}, "sites": [["Sc", "1a", 0, 0, 0], ["Sc", "2g", 0, 0, 0.3105], ["Co", "2h", 0.5, 0.5, 0.1642], ["Al", "1d", 0.5, 0.5, 0.5]], "relaxed_in": "r²SCAN", "starting_structure": "a calculated one from the Alexandria database"}, "values": {"log_moment_slope_with_log_volume": 1.33, "hydrostatic_bulk_modulus_GPa": 91.9}, "ground_state": {"method": "r²SCAN", "program": "dft", "energy_above_hull_meV_per_atom": 0, "magnetic_order": "antiferromagnetic"}, "notes_on_the_results": {"notes": ["With 2% less and more volume (steps of 0.02 in ln V), and the shape and atoms relaxed, in the same magnetic order, the pressure changes by +1.91 and −1.76 GPa, which is a bulk modulus of 91.9 GPa. Each 1% of volume changes a by 0.31% and c by 0.37%.", "The integral of the spin density's size, which is 0.73 μB per atom, changes by −2.70% when squeezed and by +2.61% when stretched, so d ln m/d ln V is 1.33."]}, "run_times": {"this_property": ["r²SCAN relaxation in a fixed cell, 5 runs (12 atoms, 484 k-points, spin-polarised): from 12 s (1 step) to 25 s (3 steps) on 16 vCPUs (AMD EPYC), summing to 92 s."]}}